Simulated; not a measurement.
{"formula": "LaY3Co8P8", "space_group": "P4/mmm", "property": "electric field gradients and quadrupole couplings", "method": {"name": "r²SCAN", "program": "dft", "known_error": "In our tests on 74 crystals, none a known magnet or with a U, 83 quadrupole couplings lay typically 10% from the measured ones, but small ones can be far off, and in four salts with nearly degenerate d orbitals Fe's Mössbauer splittings were mostly 1.6 to 3 times too large."}, "notes": ["The gradients are for atoms at rest. Vzz is the tensor's principal value of largest size. A coupling is the size of eQVzz/h, for the isotope's tabulated quadrupole moment Q (Stone, IAEA, INDC(NDS)-0833, 2021). A site's number counts its element's sites in the structure's order.", "The gradients are those of the magnetic state, whose order, uneven filling of the orbitals or slight distortion can give a site a gradient or an asymmetry that the structure's symmetry forbids. Where it makes a site's atoms differ, the largest is given. An NQR line leaves out the hyperfine field of that order, which would split it.", "The remaining notes are on the crystal's structure and ground state.", "r²SCAN can give a metal moments that are too large, or that the real one lacks, and can choose the wrong order."], "caution": "The crystal's structure or ground state is in some doubt; see the notes after the results.", "structure": {"cell": {"a": 3.837, "c": 19.416}, "sites": [["La", "1a", 0, 0, 0], ["Y", "1b", 0, 0, 0.5], ["Y", "2h", 0.5, 0.5, 0.2594], ["Co", "4i", 0, 0.5, 0.1398], ["Co", "4i", 0, 0.5, 0.3798], ["P", "2g", 0, 0, 0.1963], ["P", "2g", 0, 0, 0.3215], ["P", "2h", 0.5, 0.5, 0.0824], ["P", "2h", 0.5, 0.5, 0.4376]], "relaxed_in": "r²SCAN", "starting_structure": "a guess, made by putting other elements into another crystal's structure, and relaxing or resizing it with learned potentials"}, "values": {"sites": {"La": {"Vzz_1e21_V_per_m2": -2.56, "asymmetry": 0.0, "isotope": "139La", "quadrupole_coupling_size_MHz": 12.7, "highest_NQR_line_MHz": 2.73}, "Y1": {"Vzz_1e21_V_per_m2": -2.15, "asymmetry": 0.0}, "Y2": {"Vzz_1e21_V_per_m2": -2.16, "asymmetry": 0.0}, "Co1": {"Vzz_1e21_V_per_m2": -2.12, "asymmetry": 0.6, "Vzz_axis": "along c", "isotope": "59Co", "quadrupole_coupling_size_MHz": 21.5, "highest_NQR_line_MHz": 4.44}, "Co2": {"Vzz_1e21_V_per_m2": -2.29, "asymmetry": 0.26, "Vzz_axis": "along c", "isotope": "59Co", "quadrupole_coupling_size_MHz": 23.3, "highest_NQR_line_MHz": 4.96}, "P1": {"Vzz_1e21_V_per_m2": 5.7, "asymmetry": 0.0}, "P2": {"Vzz_1e21_V_per_m2": 5.53, "asymmetry": 0.0}, "P3": {"Vzz_1e21_V_per_m2": 2.46, "asymmetry": 0.0}, "P4": {"Vzz_1e21_V_per_m2": 5.9, "asymmetry": 0.0}}}, "ground_state": {"method": "r²SCAN", "program": "dft", "energy_above_hull_meV_per_atom": 0, "magnetic_order": "antiferromagnetic", "kind_of_order_is_decided_in_this_method": false}, "notes_on_the_results": {"notes": ["By Löwdin's projections, Co1's d orbitals hold 7.99 electrons, and dxy + dx²−y² − (dxz + dyz)/2 − dz² is −0.15, with z along the axis of Vzz; Co2's d orbitals hold 8.02 electrons, and dxy + dx²−y² − (dxz + dyz)/2 − dz² is −0.13, with z along the axis of Vzz. These counts move charge from anions to cations, so they compare only between sites with like neighbours, and to about 0.03 electron. A positive imbalance makes Vzz more positive, but uneven p orbitals, which aren't counted, often outweigh it.", "At La, Y1, Y2, P1, P2, P3 and P4, a coarser mesh of k-points may change the gradient by up to a quarter, or by 0.04 × 10²¹ V/m² where it is small.", "The remaining notes are on the crystal's structure and ground state.", "The magnetic order is undecided, since the lowest states are too close to rank with confidence."]}, "run_times": {"this_property": ["r²SCAN single point with electric field gradients, 2 runs (40 atoms, spin-polarised): 63 s (128 k-points) and 2.0 min (196 k-points) on 16 vCPUs (AMD EPYC).", "r²SCAN single point (40 atoms, 162 k-points, spin-polarised): 1.9 min on 16 vCPUs (AMD EPYC).", "Together these used 80 vCPU-minutes."]}}